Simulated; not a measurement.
{"formula": "Zn2As2O7", "space_group": "C2/m", "property": "elastic stiffness", "method": {"name": "r²SCAN, from the stresses under strains of about 1% with the atoms relaxed, at 0 K", "program": "dft", "known_error": "In our tests of r²SCAN on semiconductors and insulators without moments, the bulk modulus was typically 6% from the measured one (167 crystals), and the shear modulus 4%, mostly too high (57)."}, "notes": ["The constants are the independent ones, in Voigt's notation, with x along a and y in the plane of a and b.", "The first three moduli are a polycrystal's, as Hill's means of Reuss's and Voigt's bounds, and they give the sound speeds and the Debye temperature. The hydrostatic bulk modulus is a single crystal's, in the limit of zero pressure. The minimum conductivity is Cahill's estimate of what vibrations alone would carry in the same solid fully disordered, at high temperature, and isn't the crystal's.", "An elastically stable crystal can still have unstable vibrations.", "The remaining notes are on the crystal's structure and ground state.", "The gap in r²SCAN is typically 20 to 30% too narrow, by our tests."], "caution": "Some of these results are doubtful; see the notes after them.", "values": {"bulk_modulus_GPa": 122, "shear_modulus_GPa": 23.3, "young_modulus_GPa": 65.8, "poisson_ratio": 0.41, "elastically_stable": true, "elastic_constants_GPa": {"C11": 164, "C12": 89.1, "C13": 99.2, "C22": 183, "C23": 118, "C33": 221, "C44": 60.7, "C55": 46.0, "C66": 10.9, "C15": 35.6, "C25": 11.8, "C35": 11.9, "C46": -24.0}, "density_g_per_cm3": 4.99, "hydrostatic_bulk_modulus_GPa": 114, "bulk_modulus_bounds_GPa": [114, 131], "shear_modulus_bounds_GPa": [5.7, 40.9], "universal_anisotropy_index": 31, "bulk_over_shear_modulus": 5.26, "young_moduli_along_x_y_z_GPa": [90.2, 108, 129], "linear_compressibilities_along_x_y_z_per_TPa": [5.09, 2.58, 1.12], "longitudinal_sound_speed_km_per_s": 5.55, "transverse_sound_speed_km_per_s": 2.16, "mean_sound_speed_km_per_s": 2.45, "debye_temperature_K": 320, "minimum_lattice_thermal_conductivity_W_per_m_K": 1.1}, "structure": {"cell": {"a": 6.678, "b": 8.447, "c": 4.794, "beta": 104.77}, "sites": [["Zn", "4g", 0, 0.3079, 0], ["As", "4i", 0.2299, 0, 0.4036], ["O", "2c", 0, 0, 0.5], ["O", "4i", 0.4043, 0, 0.7265], ["O", "8j", 0.2309, 0.1656, 0.2121]], "relaxed_in": "r²SCAN", "starting_structure": "a calculated one from the Materials Project"}, "ground_state": {"method": "r²SCAN", "program": "dft", "energy_above_hull_meV_per_atom": 10, "magnetic_order": "none"}, "notes_on_the_results": {"notes": ["The crystal is so anisotropic that its polycrystal's shear modulus, and what follows from that, is only a rough guide. The stiffness against a strain in the proportions ε₄ = 0.4, ε₆ = 1 is so near zero that a small error could make the crystal unstable.", "With so soft a strain, the shear modulus, and all that follows from that, is rough.", "The remaining notes are on the crystal's structure and ground state.", "Another structure of this formula, a measured one (COD 2104874) in space group C2/c, lies 10 meV per atom below the crystal."]}, "run_times": {"this_property": ["r²SCAN relaxation in a fixed cell for the elastic constants, 9 runs (11 atoms, 144 k-points): from 12 s to 71 s (both of those: 4 steps) on 4 vCPUs, summing to 5.0 min."]}}